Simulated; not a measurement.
{"formula": "C5HBrClN3S", "space_group": "P2_1/c", "property": "orbital make-up of the electronic states", "method": {"name": "r²SCAN+rVV10, with Löwdin's projections of the states", "program": "our DFT code", "known_error": "In our tests on 61 crystals, our DFT code and VASP agreed within 0.05 eV on a centre and 1 point on a share nine times in ten, but another choice of orbitals often changes a share by 10 to 60% of itself, and typically moves a centre by 0.1 eV, or by 0.3 for an early metal's d and 0.7 for a metal's p."}, "notes": ["Our DFT code projects the states on free atoms' orbitals, made orthogonal by Löwdin's method, and our own script averages over energy, so counts and shares are approximate.", "A shell's centre is the mean energy of the middle 80% of its filled states, over all its element's atoms, and its marks are the means around their 10% and 90% points. Its count includes its share of the bonds, so a formally empty shell has one too.", "Energies are from the valence-band top, and states are counted down to −12 eV. A shell may have gaps between its marks, so its centre is a mean and needn't be a level. Weight in a distant band can pull a mark far out, and the centre too.", "The shares of the highest filled and the lowest empty state are means over any states that are degenerate with them. Those within 0.3 eV can differ, since a flatter band nearby can outweigh that state.", "The rest of the states lies in shells that aren't named, such as most elements' outer s, or in no orbital, as between the atoms.", "These states are calculated without spin–orbit coupling, which would split Br 4p.", "The remaining notes are on the crystal's structure and ground state.", "In a crystal of molecules, the gap in r²SCAN+rVV10 was typically 35 to 45% narrower than by G₀W₀ in our tests."], "caution": "Some of these results are doubtful; see the notes after them.", "values": {"filled_shells": {"C 2p": {"electrons_per_atom": 2.5, "centre_eV": -5.58, "lower_mark_eV": -10.4, "upper_mark_eV": -1.1}, "H 1s": {"electrons_per_atom": 0.7, "centre_eV": -5.84, "lower_mark_eV": -9.9, "upper_mark_eV": -2.9}, "N 2p": {"electrons_per_atom": 3.6, "centre_eV": -3.87, "lower_mark_eV": -9.4, "upper_mark_eV": -1.2}, "S 3p": {"electrons_per_atom": 3.1, "centre_eV": -4.25, "lower_mark_eV": -8.6, "upper_mark_eV": -1.4}, "Br 4p": {"electrons_per_atom": 5.0, "centre_eV": -2.19, "lower_mark_eV": -5.4, "upper_mark_eV": -0.5}, "Cl 3p": {"electrons_per_atom": 5.0, "centre_eV": -3.12, "lower_mark_eV": -6.5, "upper_mark_eV": -1.4}}, "shares_within_0.3_eV_of_the_valence_band_top_percent": {"C 2p": 44, "Br 4p": 29, "N 2p": 14, "Cl 3p": 11, "S 3p": 2, "the rest": 1}, "shares_within_0.3_eV_of_the_conduction_band_bottom_percent": {"N 2p": 40, "S 3p": 27, "C 2p": 25, "Cl 3p": 2, "Br 4p": 2, "the rest": 4}, "shares_of_the_highest_filled_state_percent": {"Br 4p": 42, "C 2p": 37, "N 2p": 13, "Cl 3p": 8, "the rest": 1}, "shares_of_the_lowest_empty_state_percent": {"N 2p": 39, "S 3p": 29, "C 2p": 24, "Cl 3p": 2, "Br 4p": 2, "the rest": 4}}, "structure": {"cell": {"a": 3.902, "b": 17.115, "c": 10.733, "beta": 89.94}, "sites": [["C", "4e", 0.0053, 0.1966, 0.2007], ["C", "4e", 0.0923, 0.1263, 0.2537], ["C", "4e", 0.2764, 0.2296, 0.8502], ["C", "4e", 0.281, 0.1279, 0.3657], ["C", "4e", 0.3793, 0.2023, 0.4154], ["H", "4e", 0.1462, 0.699, 0.3837], ["N", "4e", 0.0946, 0.2328, 0.7493], ["N", "4e", 0.385, 0.0679, 0.436], ["N", "4e", 0.443, 0.6969, 0.9786], ["S", "4e", 0.4144, 0.6053, 0.9463], ["Br", "4e", 0.0398, 0.5307, 0.317], ["Cl", "4e", 0.4002, 0.1398, 0.9085]], "relaxed_in": "r²SCAN+rVV10", "starting_structure": "a measured one from the Crystallography Open Database"}, "ground_state": {"method": "r²SCAN+rVV10", "program": "our DFT code", "energy_above_hull_meV_per_atom": 279, "magnetic_order": "none"}, "notes_on_the_results": {"notes": ["What a shell has below the lowest energy that is counted, as in the 2s bands of N, O and F, is left out, so its count can be short. That limit may run through a band here, so the marks and centres of C 2p may depend on it."]}, "run_times": {"this_property": ["Our DFT code, r²SCAN+rVV10 single point with density of states (48 atoms, 63 k-points, 336-point k-mesh for the density of states): 2.3 min on 16 vCPUs (AMD EPYC)."]}}